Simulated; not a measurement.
{"formula": "SnTe", "space_group": "Fm-3m", "property": "relaxed structure and ground state", "method": {"name": "RPBE", "program": "dft", "in_general": "The crystal is relaxed with density functional theory in a plane-wave PAW code, using RPBE, a GGA functional, with spin. DFT starts from a learned potential's guess (PET-MAD or PET-OMat) where that lies near the starting structure, and from the starting structure too where the guess goes far. A few collinear magnetic orders are tried wherever a moment survives, and the relaxation keeps the starting symmetry unless such an order lowers it. All this is at 0 K, for perfectly ordered crystals, without zero-point energy, spin–orbit coupling, a Hubbard U or long-range dispersion forces.", "caveats": ["Spin–orbit coupling, which is left out, may narrow or close this gap. In our tests on 257 tellurides, pooled over methods from PBE and r²SCAN to hybrids and G₀W₀, it took 0.2 eV off the gap in the median, and up to 0.6."]}, "values": {"volume_Å3_per_atom": 34.11, "density_g_per_cm3": 6.0, "formation_energy_eV_per_atom": -0.263, "band_gap_eV": 0.18, "least_direct_gap_eV": 0.18, "magnetic_order": "none"}, "structure": {"cell": {"a": 6.486}, "sites": [["Sn", "4a", 0, 0, 0], ["Te", "4b", 0.5, 0.5, 0.5]], "relaxed_in": "RPBE", "starting_structure": "a measured one from the Crystallography Open Database", "before_relaxation": {"space_group": "Fm-3m", "cell": {"a": 6.32}, "sites": [["Sn", "4a", 0, 0, 0], ["Te", "4b", 0.5, 0.5, 0.5]]}}, "measured": ["Measured at an unlisted temperature: a = 6.320 Å (Russian Journal of Inorganic Chemistry 31, 729, 1986; COD 4031692). The relaxed volume is 8.1% larger."], "notes_on_the_results": {"notes": ["Relaxed SnTe: space group Fm-3m, 2 atoms in the primitive cell, 34.11 Å³ per atom, 6.00 g/cm³", "Neighbours: Sn has 6 Te at 3.24 Å [SnTe₆ octahedron]. Te has 6 Sn at 3.24 Å.", "Formation energy: −0.263 eV per atom, from grey Sn (space group Fd-3m) and trigonal Te (space group P3_121).", "Magnetism: no moments survive from a start with parallel spins.", "Band gap (RPBE): 0.18 eV, direct, at L. Spin–orbit coupling, which is left out, may narrow or close this gap. In our tests on 257 tellurides, pooled over methods from PBE and r²SCAN to hybrids and G₀W₀, it took 0.2 eV off the gap in the median, and up to 0.6."]}, "run_times": {"this_calculation": ["RPBE single point (2 atoms, 5×5×5 k-mesh, spin-polarised): 5 s on 4 vCPUs (Intel Xeon).", "RPBE relaxation, 3 runs (2 atoms): from 9 s (7×7×7 k-mesh, 3 steps) to 15 s (8×8×8 k-mesh, 4 steps) on 4 vCPUs (Intel Xeon), summing to 39 s.", "RPBE single point with band energies, 3 runs (2 atoms, 7×7×7 k-mesh): from 3 s (bands at 14 k-points) to 4 s (bands at 72 k-points) on 4 vCPUs (Intel Xeon), summing to 10 s.", "Together these used 3.6 vCPU-minutes."]}}